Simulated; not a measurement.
{"formula": "Ca2GeO4", "space_group": "Pnma", "property": "phonon spectrum", "method": {"name": "harmonic phonons by finite displacements in r²SCAN", "program": "The DFT code for the forces and phonopy 4.13 for the interpolation, with our own scripts for the force constants and sums", "known_error": "In our tests of r²SCAN on insulators without moments, the highest optical frequency at Γ, without any longitudinal shift, was typically 1.3% from the measured one (91 crystals) and the entropy at 298 K 1.2% (62), with nine in ten within about 6 and 4%, but one soft polar mode was 30% too low."}, "notes": ["The force constants are from frozen waves at 12 distinct wavevectors, on a superlattice that is at least 13 Å across.", "The LO–TO splitting is from Born charges and ε∞ found by perturbation theory with r²SCAN.", "The optical frequencies at Γ are without the shift of the longitudinal modes.", "The sums over the modes are given whether or not the crystal survives to each temperature, and leave out anharmonicity and thermal expansion.", "An instability between the calculated wavevectors could be missed, as could a weak one to a uniform strain.", "The Debye temperature is that of a Debye spectrum with the same mean frequency, and can lie far from the usual one, which rests on the sound waves.", "The dispersion's lines are in the reciprocal axes of the conventional cell, and run from Γ up to the wave that doubles the primitive cell. A point with * is interpolated, which is least sure for the lowest branches, and can make a real mode imaginary. At ζ = 0 the longitudinal modes have their shift for that direction.", "Wavevectors q are in the reciprocal axes of the conventional cell.", "The remaining notes are on the crystal's structure and ground state.", "The gap in r²SCAN is typically 20 to 30% too narrow, by our tests."], "caution": "The crystal's structure or ground state is in some doubt; see the notes after the results.", "values": {"has_imaginary_modes": false, "highest_frequency_cm-1": 810, "optical_frequencies_at_gamma_cm-1": [69, 97, 106, 111, 128, 130, 133, 138, 140, 142, 166, 174, 182, 184, 186, 195, 199, 200, 205, 216, 218, 222, 224, 230, 233, 241, 245, 249, 260, 262, 265, 278, 282, 283, 290, 291, 292, 296, 302, 305, 305, 307, 315, 345, 347, 352, 354, 357, 359, 367, 368, 372, 380, 382, 386, 411, 417, 419, 424, 430, 452, 459, 460, 468, 475, 657, 663, 673, 675, 677, 688, 692, 728, 732, 734, 736, 740, 743, 744, 748, 753], "highest_longitudinal_frequency_at_gamma_cm-1": 810, "frequencies_at_zone_boundary_cm-1": {"q = (1/2, 0, 0)": [49, 49, 57, 57, 84, 84, 111, 111, 134, 134, 138, 138, 162, 162, 172, 172, 186, 186, 201, 201, 208, 208, 216, 216, 219, 219, 235, 235, 236, 236, 256, 256, 268, 268, 284, 284, 288, 288, 294, 294, 302, 302, 307, 307, 313, 313, 349, 349, 350, 350, 362, 362, 363, 363, 381, 381, 399, 399, 420, 420, 422, 422, 459, 459, 464, 464, 469, 469, 660, 660, 676, 676, 690, 690, 728, 728, 733, 733, 739, 739, 747, 747, 754, 754], "q = (0, 1/2, 0)": [84, 84, 94, 94, 102, 102, 116, 116, 130, 130, 142, 142, 162, 162, 170, 170, 182, 182, 202, 202, 205, 205, 212, 212, 229, 229, 242, 242, 245, 245, 251, 251, 263, 263, 266, 266, 292, 292, 293, 293, 306, 306, 308, 308, 318, 318, 319, 319, 356, 356, 356, 356, 373, 373, 378, 378, 394, 394, 410, 410, 436, 436, 446, 446, 472, 472, 475, 475, 660, 660, 664, 664, 720, 720, 721, 721, 739, 739, 743, 743, 744, 744, 746, 746], "q = (0, 0, 1/2)": [86, 86, 94, 94, 105, 105, 115, 115, 115, 115, 118, 118, 148, 148, 160, 160, 187, 187, 192, 192, 214, 214, 219, 219, 226, 226, 229, 229, 242, 242, 247, 247, 256, 256, 276, 276, 278, 278, 281, 281, 292, 292, 303, 303, 310, 310, 334, 334, 361, 361, 364, 364, 368, 368, 382, 382, 404, 404, 423, 423, 423, 423, 429, 429, 471, 471, 492, 492, 664, 664, 682, 682, 682, 682, 684, 684, 732, 732, 734, 734, 763, 763, 793, 793], "q = (1/2, 0, 1/2)": [86, 86, 88, 88, 94, 94, 119, 119, 120, 120, 129, 129, 141, 141, 164, 164, 192, 192, 203, 203, 205, 205, 209, 209, 216, 216, 240, 240, 245, 245, 247, 247, 256, 256, 272, 272, 276, 276, 285, 285, 292, 292, 303, 303, 305, 305, 339, 339, 362, 362, 364, 364, 368, 368, 382, 382, 407, 407, 417, 417, 423, 423, 429, 429, 480, 480, 486, 486, 670, 670, 678, 678, 682, 682, 682, 682, 732, 732, 734, 734, 763, 763, 793, 793], "q = (1/2, 1/2, 0)": [86, 86, 86, 86, 106, 106, 106, 106, 140, 140, 140, 140, 164, 164, 164, 164, 195, 195, 195, 195, 209, 209, 209, 209, 234, 234, 234, 234, 247, 247, 247, 247, 269, 269, 269, 269, 289, 289, 289, 289, 308, 308, 308, 308, 318, 318, 318, 318, 356, 356, 356, 356, 376, 376, 376, 376, 401, 401, 401, 401, 441, 441, 441, 441, 473, 473, 473, 473, 662, 662, 662, 662, 720, 720, 720, 720, 742, 742, 742, 742, 744, 744, 744, 744], "q = (1/2, 1/2, 1/2)": [92, 92, 92, 92, 132, 132, 132, 132, 147, 147, 147, 147, 162, 162, 162, 162, 180, 180, 180, 180, 197, 197, 197, 197, 230, 230, 230, 230, 240, 240, 240, 240, 266, 266, 266, 266, 282, 282, 282, 282, 297, 297, 297, 297, 317, 317, 317, 317, 370, 370, 370, 370, 389, 389, 389, 389, 398, 398, 398, 398, 423, 423, 423, 423, 479, 479, 479, 479, 669, 669, 669, 669, 698, 698, 698, 698, 733, 733, 733, 733, 772, 772, 772, 772], "q = (0, 1/2, 1/2)": [103, 103, 106, 106, 122, 122, 128, 128, 138, 138, 144, 144, 162, 162, 164, 164, 170, 170, 187, 187, 193, 193, 213, 213, 223, 223, 236, 236, 237, 237, 240, 240, 253, 253, 271, 271, 280, 280, 285, 285, 293, 293, 307, 307, 312, 312, 322, 322, 365, 365, 382, 382, 387, 387, 388, 388, 394, 394, 395, 395, 424, 424, 424, 424, 472, 472, 485, 485, 662, 662, 677, 677, 698, 698, 699, 699, 732, 732, 735, 735, 769, 769, 775, 775]}, "dispersion_cm-1": {"(ζ, 0, 0)": {"ζ = 0": [0, 0, 0, 69, 98, 106, 111, 128, 130, 133, 139, 140, 142, 166, 174, 182, 186, 187, 195, 199, 205, 210, 216, 218, 221, 224, 230, 233, 241, 245, 249, 262, 265, 267, 278, 282, 283, 290, 292, 296, 300, 302, 305, 305, 307, 331, 347, 347, 352, 354, 357, 359, 367, 368, 380, 381, 386, 411, 415, 419, 424, 428, 452, 459, 460, 466, 468, 475, 657, 663, 675, 677, 688, 692, 728, 728, 732, 734, 738, 743, 744, 748, 753, 755], "ζ = 1/4*": [26, 29, 43, 65, 83, 102, 117, 123, 123, 136, 140, 141, 145, 167, 173, 181, 183, 187, 197, 205, 205, 209, 212, 216, 222, 223, 232, 236, 239, 242, 250, 261, 266, 268, 281, 284, 285, 290, 291, 298, 300, 301, 304, 306, 307, 326, 347, 348, 352, 352, 359, 360, 365, 366, 380, 381, 390, 408, 416, 420, 423, 426, 455, 459, 461, 466, 467, 473, 658, 662, 675, 676, 689, 691, 728, 728, 732, 733, 738, 741, 746, 748, 753, 755], "ζ = 1/2": [49, 49, 57, 57, 84, 84, 111, 111, 134, 134, 138, 138, 162, 162, 172, 172, 186, 186, 201, 201, 208, 208, 216, 216, 219, 219, 235, 235, 236, 236, 256, 256, 268, 268, 284, 284, 288, 288, 294, 294, 302, 302, 307, 307, 313, 313, 349, 349, 350, 350, 362, 362, 363, 363, 381, 381, 399, 399, 420, 420, 422, 422, 459, 459, 464, 464, 469, 469, 660, 660, 676, 676, 690, 690, 728, 728, 733, 733, 739, 739, 747, 747, 754, 754]}, "(0, ζ, 0)": {"ζ = 0": [0, 0, 0, 69, 97, 106, 111, 128, 130, 133, 139, 140, 142, 166, 174, 182, 184, 187, 199, 200, 204, 205, 216, 218, 221, 224, 230, 233, 241, 249, 251, 260, 262, 265, 278, 283, 288, 290, 291, 292, 296, 302, 305, 305, 310, 315, 345, 347, 352, 354, 357, 367, 368, 372, 376, 380, 386, 411, 417, 419, 424, 430, 452, 459, 460, 468, 472, 475, 657, 663, 673, 677, 688, 692, 728, 732, 734, 736, 740, 743, 744, 748, 753, 756], "ζ = 1/4*": [43, 48, 77, 90, 100, 102, 105, 117, 131, 135, 148, 152, 157, 163, 166, 176, 179, 185, 188, 195, 204, 211, 214, 219, 225, 233, 233, 234, 242, 247, 247, 253, 260, 274, 275, 280, 282, 290, 294, 298, 302, 304, 304, 307, 310, 310, 337, 341, 350, 354, 359, 360, 368, 376, 376, 380, 382, 410, 414, 414, 429, 430, 446, 457, 465, 472, 474, 474, 658, 662, 666, 670, 701, 704, 729, 730, 735, 738, 741, 742, 743, 746, 750, 753], "ζ = 1/2": [84, 84, 94, 94, 102, 102, 116, 116, 130, 130, 142, 142, 162, 162, 170, 170, 182, 182, 202, 202, 205, 205, 212, 212, 229, 229, 242, 242, 245, 245, 251, 251, 263, 263, 266, 266, 292, 292, 293, 293, 306, 306, 308, 308, 318, 318, 319, 319, 356, 356, 356, 356, 373, 373, 378, 378, 394, 394, 410, 410, 436, 436, 446, 446, 472, 472, 475, 475, 660, 660, 664, 664, 720, 720, 721, 721, 739, 739, 743, 743, 744, 744, 746, 746]}, "(0, 0, ζ)": {"ζ = 0": [0, 0, 0, 69, 97, 106, 111, 128, 130, 133, 139, 140, 142, 166, 174, 182, 184, 186, 195, 199, 200, 205, 216, 220, 221, 224, 230, 233, 241, 245, 249, 260, 262, 265, 278, 282, 290, 291, 292, 295, 302, 305, 305, 307, 315, 322, 345, 347, 352, 357, 359, 362, 367, 368, 372, 380, 381, 387, 411, 417, 424, 430, 452, 459, 460, 468, 475, 509, 657, 663, 673, 675, 677, 688, 692, 731, 732, 736, 737, 740, 743, 748, 753, 810], "ζ = 1/4": [61, 62, 74, 98, 99, 106, 108, 111, 118, 125, 131, 138, 152, 158, 161, 165, 179, 180, 193, 200, 205, 209, 213, 218, 222, 226, 235, 236, 242, 245, 249, 251, 259, 263, 279, 279, 279, 283, 290, 298, 298, 299, 302, 305, 308, 316, 337, 340, 354, 356, 365, 367, 368, 376, 380, 381, 394, 394, 398, 407, 423, 424, 451, 456, 463, 470, 481, 504, 659, 666, 672, 677, 678, 686, 689, 709, 731, 733, 735, 736, 753, 761, 772, 806], "ζ = 1/2": [86, 86, 94, 94, 105, 105, 115, 115, 115, 115, 118, 118, 148, 148, 160, 160, 187, 187, 192, 192, 214, 214, 219, 219, 226, 226, 229, 229, 242, 242, 247, 247, 256, 256, 276, 276, 278, 278, 281, 281, 292, 292, 303, 303, 310, 310, 334, 334, 361, 361, 364, 364, 368, 368, 382, 382, 404, 404, 423, 423, 423, 423, 429, 429, 471, 471, 492, 492, 664, 664, 682, 682, 682, 682, 684, 684, 732, 732, 734, 734, 763, 763, 793, 793]}}, "density_of_states": {"bin_width_cm-1": 50, "percent_of_modes": [0, 5, 10, 10, 13, 12, 8, 11, 7, 5, 0, 0, 0, 7, 8, 4, 0]}, "mean_frequency_cm-1": 355, "mean_frequency_by_element_cm-1": {"Ca": 227, "Ge": 295, "O": 434}, "debye_temperature_of_the_mean_frequency_K": 682, "widest_gap_cm-1": 148, "branch_groups": [{"branches": 68, "range_cm-1": [0, 509], "kinetic_energy_percent": {"O": 50, "Ca": 35, "Ge": 14}}, {"branches": 16, "range_cm-1": [657, 810], "kinetic_energy_percent": {"O": 86, "Ge": 14}}], "zero_point_energy_meV_per_atom": 66.1, "vibrational_free_energy_meV_per_atom": {"50 K": 66, "100 K": 65, "200 K": 56, "298 K": 40, "600 K": -46, "1000 K": -215}, "vibrational_entropy_J_per_K_mol_atoms": {"50 K": 0.9, "100 K": 4.3, "200 K": 12.3, "298 K": 19.2, "600 K": 34.2, "1000 K": 46.4}, "isochoric_heat_capacity_J_per_K_mol_atoms": {"50 K": 2.4, "100 K": 7.8, "200 K": 15.4, "298 K": 19.2, "600 K": 23.1, "1000 K": 24.2}, "isochoric_specific_heat_at_298_K_J_per_g_K": 0.62, "mean_on_site_force_constant_N_per_m": {"Ca": 141, "Ge": 584, "O": 216}, "rms_displacement_along_one_axis_at_298_K_Å": {"Ca": 0.083, "Ge": 0.07, "O": 0.087}, "rms_displacement_along_one_axis_at_0_K_Å": {"Ca": 0.047, "Ge": 0.036, "O": 0.057}, "rms_displacement_by_axis_at_298_K_Å": {"Ca": {"a": 0.088, "b": 0.08, "c": 0.081}, "Ge": {"a": 0.075, "b": 0.073, "c": 0.061}, "O": {"a": 0.091, "b": 0.087, "c": 0.081}}}, "structure": {"cell": {"a": 11.388, "b": 6.778, "c": 5.238}, "sites": [["Ca", "4a", 0, 0, 0], ["Ca", "4c", 0.2204, 0.25, 0.4922], ["Ge", "4c", 0.4039, 0.25, 0.9303], ["O", "4c", 0.0461, 0.25, 0.7124], ["O", "4c", 0.4072, 0.25, 0.2634], ["O", "8d", 0.1637, 0.5438, 0.2837]], "relaxed_in": "r²SCAN", "starting_structure": "a measured one from the Crystallography Open Database"}, "ground_state": {"method": "r²SCAN", "program": "dft", "energy_above_hull_meV_per_atom": 0, "magnetic_order": "none"}, "notes_on_the_results": {"notes": ["The zone's boundary is listed only where a wave doubles the cell. The softest mode there has 37% of its kinetic energy on Ca, 34% on Ge and 29% on O, and moves the atoms mostly along b.", "The remaining notes are on the crystal's structure and ground state.", "Learned potentials relaxed some other structures of this formula and put them higher, and DFT didn't calculate them, so one may still be lower."]}, "run_times": {"this_property": ["r²SCAN single point (28 atoms, 32 k-points): 20 s on 4 vCPUs (AMD EPYC).", "r²SCAN single point, 114 runs: from 9 s (28 atoms, 32 k-points) to 60 s (56 atoms, 16 k-points) on 16 vCPUs, summing to 39 min.", "r²SCAN single point, 48 runs (112 atoms): from 34 s to 58 s (both of those: 8 k-points) on 16 vCPUs (AMD EPYC), summing to 33 min.", "r²SCAN DFPT permittivity and Born charges with their ground state (28 atoms, 24 k-points, further k-points of its own for the field's response): 15 s on 16 vCPUs (AMD EPYC).", "phonopy, phonon spectrum and thermal properties from given force constants (28 atoms): 10 s on 4 vCPUs (Intel Xeon).", "phonopy, phonon density of states from given force constants (28 atoms): 2 s on 4 vCPUs (Intel Xeon).", "phonopy, phonon dispersion from given force constants (28 atoms): 2 s on 4 vCPUs (Intel Xeon).", "Together these used 19 vCPU-hours."]}}